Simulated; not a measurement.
{"formula": "Ti3Cu2Au", "space_group": "P4mm", "property": "electric field gradients and quadrupole couplings", "method": {"name": "r²SCAN", "program": "dft", "known_error": "These runs use the DFT code's usual PAW data, as the ground state did."}, "notes": ["The gradients are for atoms at rest. Vzz is the tensor's principal value of largest size. A coupling is the size of eQVzz/h, for the isotope's tabulated quadrupole moment Q (Stone, IAEA, INDC(NDS)-0833, 2021). A site's number counts its element's sites in the structure's order.", "Spin–orbit coupling is left out, which can move the gradients at and beside Au. In our tests it moved some heavy elements' by next to nothing, and Bi's in Bi₂Se₃ by over half.", "The gradients are those of the magnetic state, whose order, uneven filling of the orbitals or slight distortion can give a site a gradient or an asymmetry that the structure's symmetry forbids. Where it makes a site's atoms differ, the largest is given. An NQR line leaves out the hyperfine field of that order, which would split it.", "The remaining notes are on the crystal's structure and ground state.", "r²SCAN can give a metal moments that are too large, or that the real one lacks, and can choose the wrong order."], "caution": "The crystal's structure or ground state is in some doubt; see the notes after the results.", "values": {"sites": {"Ti1": {"Vzz_1e21_V_per_m2": 1.9, "asymmetry": 0.0, "isotope": "49Ti", "quadrupole_coupling_size_MHz": 11.4, "highest_NQR_line_MHz": 2.44}, "Ti2": {"Vzz_1e21_V_per_m2": 0.81, "asymmetry": 0.0, "isotope": "49Ti", "quadrupole_coupling_size_MHz": 4.83, "highest_NQR_line_MHz": 1.03}, "Ti3": {"Vzz_1e21_V_per_m2": 2.29, "asymmetry": 0.0, "isotope": "49Ti", "quadrupole_coupling_size_MHz": 13.7, "highest_NQR_line_MHz": 2.93}, "Cu1": {"Vzz_1e21_V_per_m2": -3.38, "asymmetry": 0.0, "isotope": "63Cu", "quadrupole_coupling_size_MHz": 18.0, "highest_NQR_line_MHz": 8.99}, "Cu2": {"Vzz_1e21_V_per_m2": -1.96, "asymmetry": 0.0, "isotope": "63Cu", "quadrupole_coupling_size_MHz": 10.4, "highest_NQR_line_MHz": 5.22}, "Au": {"Vzz_1e21_V_per_m2": -9.64, "asymmetry": 0.0, "Vzz_axis": "along c (towards a neighbouring Ti)", "isotope": "197Au", "quadrupole_coupling_size_MHz": 128, "highest_NQR_line_MHz": 63.8}}}, "structure": {"cell": {"a": 3.166, "c": 9.082}, "sites": [["Ti", "1a", 0, 0, 0], ["Ti", "1a", 0, 0, 0.3305], ["Ti", "1b", 0.5, 0.5, 0.5164], ["Cu", "1a", 0, 0, 0.6672], ["Cu", "1b", 0.5, 0.5, 0.1688], ["Au", "1b", 0.5, 0.5, 0.8313]], "relaxed_in": "r²SCAN", "starting_structure": "a calculated one from the Open Quantum Materials Database"}, "ground_state": {"method": "r²SCAN", "program": "dft", "energy_above_hull_meV_per_atom": 80, "magnetic_order": "antiferromagnetic", "kind_of_order_is_decided_in_this_method": false}, "notes_on_the_results": {"notes": ["By Löwdin's projections in the DFT code, Au's d orbitals hold 9.59 electrons, and dxy + dx²−y² − (dxz + dyz)/2 − dz² is +0.04, with z along the axis of Vzz. These counts move charge from anions to cations, so they compare only between sites with like neighbours, and to about 0.03 electron. A positive imbalance makes Vzz more positive, but uneven p orbitals, which aren't counted, often outweigh it.", "The gradient at Au is less sure than the known error says. Those of linear gold(I) were 11 to 38% too small, and those of square-planar gold(III) up to 1.9 mm/s off, most of all where the measured one is near zero.", "At Ti1, Ti2, Ti3, Cu1 and Cu2, a coarser mesh of k-points may change the gradient by up to a quarter, or by 0.04 × 10²¹ V/m² where it is small.", "The remaining notes are on the crystal's structure and ground state.", "The magnetic order is undecided, since the lowest states are too close to rank with confidence."]}, "run_times": {"this_property": ["r²SCAN single point with electric field gradients (12 atoms, 1,024 k-points, spin-polarised): 2.1 min on 16 vCPUs (Intel Xeon).", "r²SCAN single point with electric field gradients on a coarser k-mesh as a check (12 atoms, 484 k-points, spin-polarised): 83 s on 4 vCPUs (Intel Xeon).", "r²SCAN single point (12 atoms, 484 k-points, spin-polarised): 88 s on 16 vCPUs (AMD EPYC).", "Together these used 63 vCPU-minutes."]}}